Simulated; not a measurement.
{"series": "Ions by the loss of Br from AlClₙBr, in the gas", "what_changes": "the number of Cl ligands, n", "about": "These values are gathered from the members' own records, and the series may have further members that aren't given here. A pair of members is compared in the methods that have both. The methods disagree on it if two put it in opposite orders, each by more than any stated margin, and it's otherwise too close to tell if one is within that margin. Signs are counted likewise. A percentage is null where the mean size is within the margin. Agreement between methods doesn't show that they're right.", "quantities": [{"quantity": "the threshold at 0 K of dissociative attachment, with the electron on what is lost, in eV", "methods_and_checks": ["A threshold is the least energy that an electron has to bring for the parts at rest, with no barrier or resonance calculated, and a negative one means that the step gives out energy. Single points in PySCF, in a triple-zeta basis with diffuse functions (quadruple zeta for CCSD(T)), on ωB97X-D3(BJ) structures, with a shared spin–orbit shift and, unless the value is vertical, zero-point energy. A member may never have been made. Each ion has the lowest form that any start reached. Other isomers weren't searched for, and may lie lower. Thresholds of attachment aren't checked against measurements."], "members": [{"member": "e⁻ + AlBr → Al + Br⁻", "ωB97M-V": 1.3, "PBE0-D3(BJ)": 1.19, "r²SCAN-D4": 1.17, "B2GP-PLYP-D3(BJ)": 1.25, "CCSD(T)": 1.2}, {"member": "e⁻ + AlClBr → AlCl + Br⁻", "ωB97M-V": -1.13, "PBE0-D3(BJ)": -0.79, "r²SCAN-D4": -0.63, "B2GP-PLYP-D3(BJ)": -0.89, "CCSD(T)": -0.99}, {"member": "e⁻ + AlCl2Br → AlCl2 + Br⁻", "ωB97M-V": 1.0, "PBE0-D3(BJ)": 0.88, "r²SCAN-D4": 0.86, "B2GP-PLYP-D3(BJ)": 0.96, "CCSD(T)": 0.99}], "agreement": {"margin": 0.05, "all methods": {"on_each_member's_sign": {"agree": 3, "disagree": 0}, "on_each_pair's_order": {"agree": 3, "disagree": 0}}, "PBE0-D3(BJ) against ωB97M-V": {"on_each_member's_sign": {"agree": 3, "disagree": 0}, "on_each_pair's_order": {"agree": 3, "disagree": 0}, "mean_difference": 0.0367, "mean_absolute_difference_as_percent_of_the_mean_size": 16.6, "mean_absolute_difference_in_changes_between_members_as_percent_of_their_mean_size": 18.9}, "r²SCAN-D4 against ωB97M-V": {"on_each_member's_sign": {"agree": 3, "disagree": 0}, "on_each_pair's_order": {"agree": 3, "disagree": 0}, "mean_difference": 0.0767, "mean_absolute_difference_as_percent_of_the_mean_size": 22.4, "mean_absolute_difference_in_changes_between_members_as_percent_of_their_mean_size": 26.3}, "B2GP-PLYP-D3(BJ) against ωB97M-V": {"on_each_member's_sign": {"agree": 3, "disagree": 0}, "on_each_pair's_order": {"agree": 3, "disagree": 0}, "mean_difference": 0.05, "mean_absolute_difference_as_percent_of_the_mean_size": 9.6, "mean_absolute_difference_in_changes_between_members_as_percent_of_their_mean_size": 11.9}, "CCSD(T) against ωB97M-V": {"on_each_member's_sign": {"agree": 3, "disagree": 0}, "on_each_pair's_order": {"agree": 3, "disagree": 0}, "mean_difference": 0.01, "mean_absolute_difference_as_percent_of_the_mean_size": 7.3, "mean_absolute_difference_in_changes_between_members_as_percent_of_their_mean_size": 9.9}}}, {"quantity": "the threshold at 0 K of dissociative ionisation, in eV", "methods_and_checks": ["A threshold is the least energy that an electron has to bring for the parts at rest, with no barrier or resonance calculated, and a negative one means that the step gives out energy. Single points in PySCF, in a triple-zeta basis with diffuse functions (quadruple zeta for CCSD(T)), on ωB97X-D3(BJ) structures, with a shared spin–orbit shift and, unless the value is vertical, zero-point energy. A member may never have been made. Each ion has the lowest form that any start reached. Other isomers weren't searched for, and may lie lower. The check that follows covers only the members that are marked as within it. On 16 measured thresholds of dissociative ionisation (of halomethanes, three hydrides and three carbonyls), ωB97M-V is off by a mean of 0.25 eV (2.1%), which passes the limit of 3% that was set beforehand, as do its trends."], "members": [{"member": "e⁻ + AlBr → Al⁺ + Br + 2 e⁻", "ωB97M-V": 10.19, "PBE0-D3(BJ)": 10.53, "r²SCAN-D4": 10.65, "B2GP-PLYP-D3(BJ)": 10.36, "CCSD(T)": 10.43}, {"member": "e⁻ + AlClBr → AlCl⁺ + Br + 2 e⁻", "ωB97M-V": 11.39, "PBE0-D3(BJ)": 11.61, "r²SCAN-D4": 11.67, "B2GP-PLYP-D3(BJ)": 11.48, "CCSD(T)": 11.52}, {"member": "e⁻ + AlCl2Br → AlCl2⁺ + Br + 2 e⁻", "ωB97M-V": 11.97, "PBE0-D3(BJ)": 12.08, "r²SCAN-D4": 12.15, "B2GP-PLYP-D3(BJ)": 12.01, "CCSD(T)": 12.07}], "agreement": {"margin": 0.05, "all methods": {"on_each_member's_sign": {"agree": 3, "disagree": 0}, "on_each_pair's_order": {"agree": 3, "disagree": 0}}, "PBE0-D3(BJ) against ωB97M-V": {"on_each_member's_sign": {"agree": 3, "disagree": 0}, "on_each_pair's_order": {"agree": 3, "disagree": 0}, "mean_difference": 0.223, "mean_absolute_difference_as_percent_of_the_mean_size": 2.0, "mean_absolute_difference_in_changes_between_members_as_percent_of_their_mean_size": 12.9}, "r²SCAN-D4 against ωB97M-V": {"on_each_member's_sign": {"agree": 3, "disagree": 0}, "on_each_pair's_order": {"agree": 3, "disagree": 0}, "mean_difference": 0.307, "mean_absolute_difference_as_percent_of_the_mean_size": 2.7, "mean_absolute_difference_in_changes_between_members_as_percent_of_their_mean_size": 15.7}, "B2GP-PLYP-D3(BJ) against ωB97M-V": {"on_each_member's_sign": {"agree": 3, "disagree": 0}, "on_each_pair's_order": {"agree": 3, "disagree": 0}, "mean_difference": 0.1, "mean_absolute_difference_as_percent_of_the_mean_size": 0.9, "mean_absolute_difference_in_changes_between_members_as_percent_of_their_mean_size": 7.3}, "CCSD(T) against ωB97M-V": {"on_each_member's_sign": {"agree": 3, "disagree": 0}, "on_each_pair's_order": {"agree": 3, "disagree": 0}, "mean_difference": 0.157, "mean_absolute_difference_as_percent_of_the_mean_size": 1.4, "mean_absolute_difference_in_changes_between_members_as_percent_of_their_mean_size": 7.9}}}, {"quantity": "the threshold at 0 K of dissociative attachment, with the electron on what remains, in eV", "methods_and_checks": ["A threshold is the least energy that an electron has to bring for the parts at rest, with no barrier or resonance calculated, and a negative one means that the step gives out energy. Single points in PySCF, in a triple-zeta basis with diffuse functions (quadruple zeta for CCSD(T)), on ωB97X-D3(BJ) structures, with a shared spin–orbit shift and, unless the value is vertical, zero-point energy. A member may never have been made. Each ion has the lowest form that any start reached. Other isomers weren't searched for, and may lie lower. Thresholds of attachment aren't checked against measurements."], "members": [{"member": "e⁻ + AlBr → Al⁻ + Br", "ωB97M-V": 4.21, "PBE0-D3(BJ)": 3.94, "r²SCAN-D4": 3.91, "B2GP-PLYP-D3(BJ)": 4.18, "CCSD(T)": 4.03}, {"member": "e⁻ + AlClBr → AlCl⁻ + Br", "ωB97M-V": 2.09, "PBE0-D3(BJ)": 2.2, "r²SCAN-D4": 2.37, "B2GP-PLYP-D3(BJ)": 2.25, "CCSD(T)": 2.13}, {"member": "e⁻ + AlCl2Br → AlCl2⁻ + Br", "ωB97M-V": 1.8, "PBE0-D3(BJ)": 1.92, "r²SCAN-D4": 2.1, "B2GP-PLYP-D3(BJ)": 1.95, "CCSD(T)": 1.9}], "agreement": {"margin": 0.05, "all methods": {"on_each_member's_sign": {"agree": 3, "disagree": 0}, "on_each_pair's_order": {"agree": 3, "disagree": 0}}, "PBE0-D3(BJ) against ωB97M-V": {"on_each_member's_sign": {"agree": 3, "disagree": 0}, "on_each_pair's_order": {"agree": 3, "disagree": 0}, "mean_difference": -0.0133, "mean_absolute_difference_as_percent_of_the_mean_size": 6.2, "mean_absolute_difference_in_changes_between_members_as_percent_of_their_mean_size": 16.2}, "r²SCAN-D4 against ωB97M-V": {"on_each_member's_sign": {"agree": 3, "disagree": 0}, "on_each_pair's_order": {"agree": 3, "disagree": 0}, "mean_difference": 0.0933, "mean_absolute_difference_as_percent_of_the_mean_size": 10.9, "mean_absolute_difference_in_changes_between_members_as_percent_of_their_mean_size": 24.9}, "B2GP-PLYP-D3(BJ) against ωB97M-V": {"on_each_member's_sign": {"agree": 3, "disagree": 0}, "on_each_pair's_order": {"agree": 3, "disagree": 0}, "mean_difference": 0.0933, "mean_absolute_difference_as_percent_of_the_mean_size": 4.2, "mean_absolute_difference_in_changes_between_members_as_percent_of_their_mean_size": 7.9}, "CCSD(T) against ωB97M-V": {"on_each_member's_sign": {"agree": 3, "disagree": 0}, "on_each_pair's_order": {"agree": 3, "disagree": 0}, "mean_difference": -0.0133, "mean_absolute_difference_as_percent_of_the_mean_size": 4.0, "mean_absolute_difference_in_changes_between_members_as_percent_of_their_mean_size": 11.6}}}]}